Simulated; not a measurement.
{"formula": "C26H46Si2", "space_group": "P-1", "property": "effective masses", "method": {"name": "r²SCAN+rVV10 without spin–orbit coupling or phonons, as the bare bands' conductivity masses, averaged over each edge's carriers at 300 K", "program": "The DFT code and BoltzTraP2 26.3.1"}, "notes": ["A carrier's mass is the harmonic mean over directions.", "The distance to the next band is the least at one k-point, among the states within 0.1 eV of the edge.", "Coordinates of k are in the reciprocal axes of the conventional cell.", "The remaining notes are on the crystal's structure and ground state.", "In a crystal of molecules, the gap in r²SCAN+rVV10 was typically 35 to 45% narrower than by G₀W₀ in our tests."], "caution": "The crystal's structure or ground state is in some doubt; see the notes after the results.", "structure": {"cell": {"a": 6.231, "b": 10.085, "c": 10.513, "alpha": 77.36, "beta": 76.17, "gamma": 79.13}, "sites": [["Si", "2i", 0.2068, 0.2584, 0.4173], ["C", "2i", 0.0104, 0.7183, 0.4296], ["C", "2i", 0.0383, 0.4672, 0.9343], ["C", "2i", 0.0391, 0.437, 0.1774], ["C", "2i", 0.049, 0.7881, 0.9502], ["C", "2i", 0.0774, 0.66, 0.0564], ["C", "2i", 0.1098, 0.3689, 0.2734], ["C", "2i", 0.1861, 0.1317, 0.0435], ["C", "2i", 0.3099, 0.1065, 0.904], ["C", "2i", 0.297, 0.4371, 0.8989], ["C", "2i", 0.2557, 0.0758, 0.3931], ["C", "2i", 0.3988, 0.3548, 0.7867], ["C", "2i", 0.4807, 0.2025, 0.8305], ["C", "2i", 0.4729, 0.3046, 0.4351], ["H", "2i", 0.0259, 0.6157, 0.4069], ["H", "2i", 0.0326, 0.2069, 0.6563], ["H", "2i", 0.0235, 0.6894, 0.1544], ["H", "2i", 0.1157, 0.7647, 0.8504], ["H", "2i", 0.1733, 0.7329, 0.4408], ["H", "2i", 0.1889, 0.1089, 0.8425], ["H", "2i", 0.1704, 0.0328, 0.1109], ["H", "2i", 0.1558, 0.8564, 0.9641], ["H", "2i", 0.1103, 0.0467, 0.3709], ["H", "2i", 0.2829, 0.368, 0.7197], ["H", "2i", 0.2937, 0.0065, 0.4833], ["H", "2i", 0.2865, 0.1832, 0.0845], ["H", "2i", 0.2557, 0.6233, 0.0481], ["H", "2i", 0.4013, 0.0022, 0.9127], ["H", "2i", 0.3554, 0.3854, 0.9899], ["H", "2i", 0.359, 0.536, 0.8704], ["H", "2i", 0.4519, 0.4097, 0.4522], ["H", "2i", 0.3911, 0.7063, 0.6512], ["H", "2i", 0.3987, 0.8053, 0.1063], ["H", "2i", 0.3971, 0.0592, 0.3109], ["H", "2i", 0.5244, 0.236, 0.522], ["H", "2i", 0.4233, 0.8377, 0.2582], ["H", "2i", 0.4552, 0.5997, 0.2741]], "relaxed_in": "r²SCAN+rVV10", "starting_structure": "a measured one from the Crystallography Open Database"}, "values": {"electron_mass_mₑ": 5.2, "electron_masses_by_direction_mₑ": {"at 19° from [1−11]": 2.6, "at 12° from [011]": 9.2, "at 22° from the normal to the bc plane": 12}, "electron_density_of_states_mass_mₑ": 6.8, "effective_density_of_conduction_states_at_300_K_per_cm3": 4.5e+20, "conduction_bottom_at": "near k = (0.17, 0.56, 0.5)", "distance_to_the_next_conduction_band_eV": 0.02, "hole_mass_mₑ": 8.2, "hole_masses_by_direction_mₑ": {"at 3° from c": 3.3, "at 24° from [1−10]": 22, "at 19° from [110]": 47}, "hole_density_of_states_mass_mₑ": 9.3, "effective_density_of_valence_states_at_300_K_per_cm3": 7.1e+20, "valence_top_at": "zone-boundary point k = (0.5, 0.5, 0.5)", "distance_to_the_next_valence_band_eV": 0.03}, "ground_state": {"method": "r²SCAN+rVV10", "program": "dft", "energy_above_hull_meV_per_atom": 115, "magnetic_order": "none"}, "notes_on_the_results": {"notes": ["The remaining notes are on the crystal's structure and ground state.", "The crystal's relaxation moved far from the starting structure.", "Its volume ends 11% smaller and its cell's b ends 8% shorter than in the measured structure from which it began. The calculation leaves out thermal and zero-point expansion."], "on_the_method": {"known_error": "We have no test on crystals of molecules or on bands as narrow as its electrons' and holes', whose masses depend strongly on the functional, and whose real carriers often hop as small polarons."}}, "run_times": {"this_property": ["r²SCAN+rVV10 single point with band energies, 7 runs (74 atoms, 18 k-points): from 7 s (bands at 1 k-point) to 59 s (bands at 320 k-points) on 16 vCPUs (AMD EPYC), summing to 3.5 min.", "BoltzTraP2, band interpolation and Boltzmann transport (74 atoms, 6 bands, 480 irreducible k-points): 23 s on 4 vCPUs (AMD EPYC).", "Together these used 58 vCPU-minutes."]}}